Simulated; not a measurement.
{"series": "on θ-TaN(0001), with a full layer of NH in the places of the next N: MCl₄ binds at N–H and loses Cl as HCl", "what_changes": "the central atom M", "about": "These values are gathered from the members' own records, and the series may have further members that aren't given here. A pair of members is compared in the methods that have both. The methods disagree on it if two put it in opposite orders, each by more than any stated margin, and it's otherwise too close to tell if one is within that margin. Signs are counted likewise. A percentage is null where the mean size is within the margin. Agreement between methods doesn't show that they're right.", "quantities": [{"quantity": "the barrier from the lowest earlier minimum on the surface to the saddle, in eV", "methods_and_checks": ["Plane-wave PAW DFT on slabs in the DFT code, with no zero-point terms. A learned potential proposed the structures, r²SCAN+rVV10 converged them, and any other method is a single point on those. This sort of step missed our check against measurements. Against 4 measured apparent activation energies, of silanes with silica's OH and of water with Al–CH₃, with zero-point terms added, r²SCAN+rVV10 was off by 0.27 eV on average (31% of their mean size), and too low in 2. On the same structures the error was 0.26 eV (30%) in HSE06-D3(BJ), 0.28 eV (33%) in rev-vdW-DF2, 0.48 eV (56%) in RPBE. Of 5 differences over 0.3 eV between those cases, r²SCAN+rVV10 had the right sign in 3, and was off by 0.45 eV (55%) on average. One reference was measured in supercritical CO₂, and one is our slope through two measured rates. No barrier of a metal precursor, or on a nitride, was checked. As a rough test of energies, one molecule's ligand exchanges in r²SCAN+rVV10 released this share of a whole cycle's measured heat, which includes the film's condensation: 72% for Al₂O₃. RPBE has no dispersion term, so can put a state that dispersion binds, as it does a large adsorbed molecule, far too high. The methods' agreement is therefore also counted without it."], "members": [{"member": "Hf", "note": "Its own record lists a doubt. The program warned of one of its states in RPBE.", "r²SCAN+rVV10": 0.43, "rev-vdW-DF2": 0.41, "RPBE": 0.46}, {"member": "Ti", "note": "Its own record lists a doubt.", "r²SCAN+rVV10": 0.97, "rev-vdW-DF2": 0.98, "RPBE": 1.46}], "agreement": {"margin": 0.03, "all methods but RPBE": {"on_each_member's_sign": {"agree": 2, "disagree": 0}, "on_each_pair's_order": {"agree": 1, "disagree": 0}}, "all methods": {"on_each_member's_sign": {"agree": 2, "disagree": 0}, "on_each_pair's_order": {"agree": 1, "disagree": 0}}, "rev-vdW-DF2 against r²SCAN+rVV10": {"on_each_member's_sign": {"agree": 2, "disagree": 0}, "on_each_pair's_order": {"agree": 1, "disagree": 0}, "mean_difference": -0.005, "mean_absolute_difference_as_percent_of_the_mean_size": 2.1, "mean_absolute_difference_in_changes_between_members_as_percent_of_their_mean_size": 5.6}, "RPBE against r²SCAN+rVV10": {"on_each_member's_sign": {"agree": 2, "disagree": 0}, "on_each_pair's_order": {"agree": 1, "disagree": 0}, "mean_difference": 0.26, "mean_absolute_difference_as_percent_of_the_mean_size": 37.1, "mean_absolute_difference_in_changes_between_members_as_percent_of_their_mean_size": 85.2}}}, {"quantity": "the largest rise on the whole way from the reactants to the products, any desorption included, in eV", "methods_and_checks": ["Plane-wave PAW DFT on slabs in the DFT code, with no zero-point terms. A learned potential proposed the structures, r²SCAN+rVV10 converged them, and any other method is a single point on those. This sort of step missed our check against measurements. Against 4 measured apparent activation energies, of silanes with silica's OH and of water with Al–CH₃, with zero-point terms added, r²SCAN+rVV10 was off by 0.27 eV on average (31% of their mean size), and too low in 2. On the same structures the error was 0.26 eV (30%) in HSE06-D3(BJ), 0.28 eV (33%) in rev-vdW-DF2, 0.48 eV (56%) in RPBE. Of 5 differences over 0.3 eV between those cases, r²SCAN+rVV10 had the right sign in 3, and was off by 0.45 eV (55%) on average. One reference was measured in supercritical CO₂, and one is our slope through two measured rates. No barrier of a metal precursor, or on a nitride, was checked. As a rough test of energies, one molecule's ligand exchanges in r²SCAN+rVV10 released this share of a whole cycle's measured heat, which includes the film's condensation: 72% for Al₂O₃. RPBE has no dispersion term, so can put a state that dispersion binds, as it does a large adsorbed molecule, far too high. The methods' agreement is therefore also counted without it."], "members": [{"member": "Hf", "note": "Its own record lists a doubt. The program warned of one of its states in RPBE.", "r²SCAN+rVV10": 0.47, "rev-vdW-DF2": 0.43, "RPBE": 1.08}, {"member": "Ti", "note": "Its own record lists a doubt.", "r²SCAN+rVV10": 0.97, "rev-vdW-DF2": 0.98, "RPBE": 1.46}], "agreement": {"margin": 0.03, "all methods but RPBE": {"on_each_member's_sign": {"agree": 2, "disagree": 0}, "on_each_pair's_order": {"agree": 1, "disagree": 0}}, "all methods": {"on_each_member's_sign": {"agree": 2, "disagree": 0}, "on_each_pair's_order": {"agree": 1, "disagree": 0}}, "rev-vdW-DF2 against r²SCAN+rVV10": {"on_each_member's_sign": {"agree": 2, "disagree": 0}, "on_each_pair's_order": {"agree": 1, "disagree": 0}, "mean_difference": -0.015, "mean_absolute_difference_as_percent_of_the_mean_size": 3.5, "mean_absolute_difference_in_changes_between_members_as_percent_of_their_mean_size": 10.0}, "RPBE against r²SCAN+rVV10": {"on_each_member's_sign": {"agree": 2, "disagree": 0}, "on_each_pair's_order": {"agree": 1, "disagree": 0}, "mean_difference": 0.55, "mean_absolute_difference_as_percent_of_the_mean_size": 76.4, "mean_absolute_difference_in_changes_between_members_as_percent_of_their_mean_size": 24.0}}}, {"quantity": "the saddle's energy from the gas, in eV"}, {"quantity": "the adsorption energy, in eV", "methods_and_checks": ["Plane-wave PAW DFT on slabs in the DFT code, with no zero-point terms. A learned potential proposed the structures, r²SCAN+rVV10 converged them, and any other method is a single point on those. This sort of step missed our check against measurements. Against 4 measured apparent activation energies, of silanes with silica's OH and of water with Al–CH₃, with zero-point terms added, r²SCAN+rVV10 was off by 0.27 eV on average (31% of their mean size), and too low in 2. On the same structures the error was 0.26 eV (30%) in HSE06-D3(BJ), 0.28 eV (33%) in rev-vdW-DF2, 0.48 eV (56%) in RPBE. Of 5 differences over 0.3 eV between those cases, r²SCAN+rVV10 had the right sign in 3, and was off by 0.45 eV (55%) on average. One reference was measured in supercritical CO₂, and one is our slope through two measured rates. No barrier of a metal precursor, or on a nitride, was checked. As a rough test of energies, one molecule's ligand exchanges in r²SCAN+rVV10 released this share of a whole cycle's measured heat, which includes the film's condensation: 72% for Al₂O₃. RPBE has no dispersion term, so can put a state that dispersion binds, as it does a large adsorbed molecule, far too high. The methods' agreement is therefore also counted without it."], "members": [{"member": "Hf", "note": "Its own record lists a doubt.", "r²SCAN+rVV10": -1.57, "rev-vdW-DF2": -1.11, "RPBE": 0.61}, {"member": "Ti", "note": "Its own record lists a doubt.", "r²SCAN+rVV10": -0.97, "rev-vdW-DF2": -0.68, "RPBE": -0.03}], "agreement": {"margin": 0.03, "all methods but RPBE": {"on_each_member's_sign": {"agree": 2, "disagree": 0}, "on_each_pair's_order": {"agree": 1, "disagree": 0}}, "all methods": {"on_each_member's_sign": {"agree": 0, "disagree": 1, "too_close_to_tell": 1}, "on_each_pair's_order": {"agree": 0, "disagree": 1}}, "rev-vdW-DF2 against r²SCAN+rVV10": {"on_each_member's_sign": {"agree": 2, "disagree": 0}, "on_each_pair's_order": {"agree": 1, "disagree": 0}, "mean_difference": 0.375, "mean_absolute_difference_as_percent_of_the_mean_size": 29.5, "mean_absolute_difference_in_changes_between_members_as_percent_of_their_mean_size": 28.3}, "RPBE against r²SCAN+rVV10": {"on_each_member's_sign": {"agree": 0, "disagree": 1, "too_close_to_tell": 1}, "on_each_pair's_order": {"agree": 0, "disagree": 1}, "mean_difference": 1.56, "mean_absolute_difference_as_percent_of_the_mean_size": 122.8, "mean_absolute_difference_in_changes_between_members_as_percent_of_their_mean_size": 206.7}}}, {"quantity": "the reaction energy, in eV", "methods_and_checks": ["Plane-wave PAW DFT on slabs in the DFT code, with no zero-point terms. A learned potential proposed the structures, r²SCAN+rVV10 converged them, and any other method is a single point on those. This sort of step missed our check against measurements. Against 4 measured apparent activation energies, of silanes with silica's OH and of water with Al–CH₃, with zero-point terms added, r²SCAN+rVV10 was off by 0.27 eV on average (31% of their mean size), and too low in 2. On the same structures the error was 0.26 eV (30%) in HSE06-D3(BJ), 0.28 eV (33%) in rev-vdW-DF2, 0.48 eV (56%) in RPBE. Of 5 differences over 0.3 eV between those cases, r²SCAN+rVV10 had the right sign in 3, and was off by 0.45 eV (55%) on average. One reference was measured in supercritical CO₂, and one is our slope through two measured rates. No barrier of a metal precursor, or on a nitride, was checked. As a rough test of energies, one molecule's ligand exchanges in r²SCAN+rVV10 released this share of a whole cycle's measured heat, which includes the film's condensation: 72% for Al₂O₃. RPBE has no dispersion term, so can put a state that dispersion binds, as it does a large adsorbed molecule, far too high. The methods' agreement is therefore also counted without it."], "members": [{"member": "Hf", "note": "Its own record lists a doubt.", "r²SCAN+rVV10": -1.19, "rev-vdW-DF2": -0.79}, {"member": "Ti", "note": "Its own record lists a doubt.", "r²SCAN+rVV10": -0.85, "rev-vdW-DF2": -0.54}]}]}